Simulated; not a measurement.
{"formula": "LiCu3Ru2O6", "space_group": "C2/m", "property": "band gap", "method": {"name": "HSE06, without phonons or spin–orbit coupling", "program": "dft", "known_error": "In our one test on a magnet of a 4d or 5d metal HSE06's gap was about 2 eV wider than the measured one, and in 44 magnetic insulators of 3d metals it missed by 0.7 eV on average."}, "notes": ["Whether the gap is direct is judged in the zone of the magnetic cell, which is twice as large as the crystal's primitive cell and folds its bands.", "The remaining notes are on the crystal's structure and ground state.", "r²SCAN binds monovalent Cu in oxides too weakly against divalent Cu and the metal, by about 0.1 eV for each Cu atom in our test against measurement. So it makes Cu₂O unstable against CuO and Cu, though the real one is stable.", "r²SCAN can choose the wrong magnetic order, or give one to a crystal that really has none."], "caution": "Some of these results are doubtful; see the notes after them.", "structure": {"cell": {"a": 5.132, "b": 8.878, "c": 6.078, "beta": 106.62}, "sites": [["Li", "2a", 0, 0, 0], ["Cu", "2d", 0, 0.5, 0.5], ["Cu", "4h", 0, 0.1745, 0.5], ["Ru", "4g", 0, 0.3336, 0], ["O", "4i", 0.4084, 0, 0.1874], ["O", "8j", 0.1094, 0.1725, 0.813]], "relaxed_in": "r²SCAN", "starting_structure": "a calculated one, made by putting other elements into a structure from the Materials Project or the Crystallography Open Database and relaxing it with the learned potential PET-OMat"}, "values": {"band_gap_eV": 1.51, "gap_type": "indirect", "least_direct_gap_eV": 1.6}, "ground_state": {"method": "r²SCAN", "program": "dft", "energy_above_hull_meV_per_atom": 15, "band_gap_eV": 0.42, "magnetic_order": "antiferromagnetic"}, "notes_on_the_results": {"notes": ["HSE06 can hold up moments and open a false gap in a compound of a 4d or 5d metal that is really a metal, as many ruthenates and molybdates are.", "The remaining notes are on the crystal's structure and ground state.", "The ground state leaves out spin–orbit coupling, which is strong on Ru, and can change or remove the moments, and with them the order and any gap."]}, "run_times": {"this_property": ["HSE06 single point with band energies (24 atoms, 30 k-points, bands at 9 k-points, spin-polarised): 63 s on 16 vCPUs (AMD EPYC 9R45)."]}}